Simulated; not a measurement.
{"formula": "Fe5(PO4)4", "space_group": "P-1", "property": "relaxed structure and formation energy", "method": {"name": "r²SCAN+U (U = 2.5 eV on Fe)", "program": "dft", "known_error": "On oxides and halides with a U in our tests, it missed measured formation enthalpies by 0.03 eV per atom and volumes by 1% on average. Its competing phases and elements may have used any of our builds. Put on one zero, their energies agreed within 0.13 meV per atom in nine of ten, but about one magnetic run in fifty ended in another state."}, "notes": ["A learned potential took the relaxation's first steps, and DFT finished it. No distortion of lower symmetry was looked for, except any that an order of spins or orbitals brings, so the crystal may be unstable against one.", "The hull is built from a list of measured and predicted phases of these elements, in the same method. Most of those were relaxed by a learned potential and then loosely by DFT, which in a few left the potential's cell as it was.", "The energies of the metals with a U, and of O₂, F₂ and Cl₂, each have a shift that is fitted to measured formation enthalpies.", "A label such as Fe1 counts that element's sites, in the structure's order.", "The formation energy is relative to Fe's fitted energy, black P (measured enthalpies usually start from red P or else from white P, which lies higher) and O₂'s fitted energy.", "Our list of phases has no other structure of this formula, so none was compared.", "Its gap is called direct or indirect in the zone of the magnetic cell, which is twice as large as the crystal's primitive cell and folds its bands.", "In our tests on oxides, the gap in r²SCAN with a U missed measured ones by 0.5 eV on average, and was about as often too wide as too narrow.", "r²SCAN+U can choose the wrong magnetic order, or give one to a crystal that really has none."], "caution": "Some of these results are doubtful; see the notes after them.", "structure": {"cell": {"a": 5.126, "b": 7.943, "c": 8.26, "alpha": 111.87, "beta": 91.4, "gamma": 101.01}, "sites": [["Fe", "1a", 0, 0, 0], ["Fe", "2i", 0.1069, 0.2432, 0.7712], ["Fe", "2i", 0.3506, 0.5827, 0.3339], ["P", "2i", 0.1444, 0.2029, 0.4316], ["P", "2i", 0.3615, 0.6949, 0.9791], ["O", "2i", 0.0634, 0.0194, 0.2705], ["O", "2i", 0.0877, 0.751, 0.4564], ["O", "2i", 0.2147, 0.6626, 0.1329], ["O", "2i", 0.2349, 0.8208, 0.9198], ["O", "2i", 0.2759, 0.3556, 0.3752], ["O", "2i", 0.3328, 0.502, 0.8288], ["O", "2i", 0.3363, 0.2243, 0.9588], ["O", "2i", 0.34, 0.1806, 0.5675]], "relaxed_in": "r²SCAN+U (U = 2.5 eV on Fe)", "before_relaxation": {"source": "a calculated one from the Materials Project", "space_group": "P-1", "cell": {"a": 5.179, "b": 8.048, "c": 8.392, "alpha": 112.01, "beta": 91.57, "gamma": 100.85}, "sites": [["Fe", "1a", 0, 0, 0], ["Fe", "2i", 0.1036, 0.2437, 0.7706], ["Fe", "2i", 0.354, 0.5834, 0.3334], ["P", "2i", 0.1354, 0.2038, 0.4327], ["P", "2i", 0.363, 0.6942, 0.9788], ["O", "2i", 0.0543, 0.0214, 0.2718], ["O", "2i", 0.0957, 0.7541, 0.4542], ["O", "2i", 0.2187, 0.6635, 0.1322], ["O", "2i", 0.2397, 0.823, 0.923], ["O", "2i", 0.2607, 0.3576, 0.3779], ["O", "2i", 0.3271, 0.5025, 0.8271], ["O", "2i", 0.3331, 0.231, 0.9631], ["O", "2i", 0.3346, 0.1827, 0.5669]]}}, "values": {"formation_energy_eV_per_atom": -2.168, "energy_above_hull_meV_per_atom": 20, "band_gap_eV": 1.12, "gap_is_direct": true, "least_direct_gap_eV": 1.12, "density_g_per_cm3": 3.59, "volume_Å3_per_atom": 12.19, "magnetic_order": "antiferromagnetic", "kind_of_order_is_decided_in_this_method": true, "net_moment_μB_per_formula_unit": 0.0, "dimensions_of_bonding": 3, "is_polar": false, "nearest_neighbours_Å": {"P–O": 1.5, "Fe–O": 1.93}, "neighbours": {"Fe1": "6 O (2 at 1.98, 2 at 2.19 and 2 at 2.36 Å) [FeO₆ octahedron, uneven bonds, angles 72 to 108°]", "Fe2": "6 O at 1.99 to 2.13 Å [FeO₆ octahedron, angles 69 to 110°]", "Fe3": "5 O at 1.93 to 2.18 Å [distorted FeO₅ trigonal bipyramid; 1 more O at 2.87 Å]", "P1 and P2": "4 O at 1.50 to 1.57 Å", "O1, O2, O3, O6 and O8": "1 P at 1.54 to 1.57 Å and 2 Fe at 2.00 to 2.19 Å", "O4 and O5": "1 P at 1.50 to 1.51 Å and 1 Fe at 1.93 to 1.98 Å (P–O–Fe 141 to 162°)", "O7": "1 P at 1.55 Å and 2 Fe at 1.99 and 2.36 Å"}, "shortest_distances_of_other_pairs_Å": {"Fe–Fe": 3.15}, "lowest_mixture_of_other_formulas": [{"formula": "Fe7(PO4)6", "space_group": "P-1", "share_of_atoms": 0.74, "formation_energy_eV_per_atom": -2.199, "structure_is_from": "the Materials Project"}, {"formula": "Fe3(PO4)2", "space_group": "P2_1/c", "share_of_atoms": 0.26, "formation_energy_eV_per_atom": -2.156, "structure_is_from": "the Materials Project"}], "energy_above_that_mixture_meV_per_atom": 20}, "notes_on_the_results": {"notes": ["Through its 6 O, Fe1 shares edges with 2 Fe, and corners with 6 P. Through its 6 O, Fe2 shares edges with 3 Fe and 1 P, and corners with 4 P. Through its 5 O, Fe3 shares edges with 2 Fe, and corners with 5 P. Through its 4 O, P1 shares an edge with 1 Fe, and corners with 5 Fe. Through its 4 O, P2 shares corners with 7 Fe.", "Occupations of the d shells' natural orbitals, out of 1 for each spin, with U = 2.5 eV on Fe: Fe1, majority 1.00 × 4, 0.98 and minority 0.95, 0.12, 0.05, 0.04, 0.03; Fe2, majority 1.00 × 3, 0.99 × 2 and minority 0.26, 0.23, 0.10, 0.09, 0.07; Fe3, majority 1.00 × 2, 0.99 × 3 and minority 0.99, 0.09, 0.07, 0.04, 0.03.", "The electrons with a U may settle in several states, and this is the lowest that a search found in this cell."]}, "run_times": {"relaxation_and_ground_state": ["The learned potential PET-OMat, first guess at the structure, which DFT may not use (25 atoms): 11 s on 4 vCPUs (Intel Xeon).", "r²SCAN+U single point, 25 runs: from 20 s (25 atoms, 45 k-points, spin-polarised, light settings) to 8.0 min (25 atoms, 144 k-points, spin-polarised) on 4 vCPUs, summing to 31 min.", "r²SCAN+U single point, 25 runs (spin-polarised): from 10 s (25 atoms, 48 k-points, light settings) to 60 s (50 atoms, 24 k-points, light settings) on 16 vCPUs, summing to 8.8 min.", "r²SCAN+U single point, 4 runs (50 atoms, spin-polarised): from 3 s (24 k-points, light settings) to 5 s (72 k-points) on one H100 GPU, summing to 15 s.", "r²SCAN+U search for the lowest filling of the orbitals, 2 runs (spin-polarised, light settings): 2.7 min (25 atoms, 12 k-points) and 3.1 min (50 atoms, 6 k-points) on 4 vCPUs (Intel Xeon).", "r²SCAN+U relaxation, 2 runs (25 atoms, spin-polarised): 4 s (72 k-points, 2 steps) and 5 s (36 k-points, 7 steps) on one H100 GPU.", "r²SCAN+U relaxation, 3 runs (spin-polarised): from 30 s (50 atoms, 18 k-points, 6 steps) to 54 s (25 atoms, 36 k-points, 6 steps) on 16 vCPUs (AMD EPYC), summing to 1.9 min.", "r²SCAN+U single point with band energies (50 atoms, 72 k-points, bands at 87 k-points, spin-polarised): 6 s on one H100 GPU.", "r²SCAN+U single point with band energies (50 atoms, 72 k-points, bands at 82 k-points, spin-polarised): 2.2 min on 16 vCPUs (AMD EPYC).", "Together these used 5.9 vCPU-hours and 31 s of an H100."]}}